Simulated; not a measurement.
{"formula": "KCaVO4", "space_group": "Cmcm", "property": "phonon spectrum", "method": {"name": "harmonic phonons by finite displacements in r²SCAN", "program": "The DFT code for the forces and phonopy 4.13 for the interpolation, with our own scripts for the force constants and sums", "known_error": "In our tests of r²SCAN on insulators without moments, the highest optical frequency at Γ, without any longitudinal shift, was typically 1.3% from the measured one (91 crystals) and the entropy at 298 K 1.2% (62), with nine in ten within about 6 and 4%, but one soft polar mode was 30% too low."}, "notes": ["The force constants are from frozen waves at 6 distinct wavevectors, on a superlattice that is at least 11 Å across.", "The LO–TO splitting is from Born charges and ε∞ found by perturbation theory with r²SCAN.", "The optical frequencies at Γ are without the shift of the longitudinal modes.", "The sums over the modes are given whether or not the crystal survives to each temperature, and leave out anharmonicity and thermal expansion.", "An instability between the calculated wavevectors could be missed, as could a weak one to a uniform strain.", "The Debye temperature is that of a Debye spectrum with the same mean frequency, and can lie far from the usual one, which rests on the sound waves.", "The dispersion's lines are in the reciprocal axes of the conventional cell, and run from Γ up to the wave that doubles the primitive cell. A point with * is interpolated, which is least sure for the lowest branches, and can make a real mode imaginary. At ζ = 0 the longitudinal modes have their shift for that direction.", "Wavevectors q are in the reciprocal axes of the conventional cell. After ≡ comes the shortest equivalent one.", "The remaining notes are on the crystal's structure and ground state.", "In a chromate or an alkali metal's vanadate, the gap in r²SCAN can be too wide, as four were by 15 to 23% in our tests."], "values": {"has_imaginary_modes": false, "highest_frequency_cm-1": 962, "optical_frequencies_at_gamma_cm-1": [70, 83, 90, 107, 122, 141, 146, 151, 165, 170, 171, 201, 202, 207, 212, 216, 222, 228, 269, 279, 286, 314, 336, 346, 369, 370, 370, 376, 383, 420, 421, 739, 742, 775, 784, 838, 895, 901, 903], "highest_longitudinal_frequency_at_gamma_cm-1": 962, "frequencies_at_zone_boundary_cm-1": {"q = (1, 0, 0) ≡ (0, 1, 0)": [23, 83, 98, 101, 104, 105, 114, 120, 130, 140, 155, 168, 172, 173, 173, 179, 198, 210, 224, 242, 244, 249, 254, 260, 314, 340, 347, 358, 375, 379, 395, 420, 431, 433, 745, 747, 818, 823, 860, 873, 898, 946], "q = (1/2, 1/2, 0)": [38, 66, 96, 104, 108, 110, 115, 133, 138, 156, 156, 160, 161, 171, 189, 194, 212, 221, 232, 237, 243, 251, 269, 272, 324, 343, 347, 352, 366, 376, 387, 390, 419, 434, 762, 766, 782, 838, 857, 878, 897, 922], "q = (0, 0, 1/2)": [63, 63, 73, 73, 96, 96, 132, 132, 156, 156, 168, 168, 169, 169, 204, 204, 209, 209, 218, 218, 228, 228, 302, 302, 321, 321, 362, 362, 366, 366, 386, 386, 421, 421, 741, 741, 778, 778, 895, 895, 924, 924], "q = (1, 0, 1/2) ≡ (0, 1, 1/2)": [84, 84, 108, 108, 121, 121, 140, 140, 149, 149, 158, 158, 162, 162, 178, 178, 208, 208, 212, 212, 223, 223, 269, 269, 325, 325, 355, 355, 387, 387, 404, 404, 418, 418, 746, 746, 817, 817, 878, 878, 918, 918], "q = (1/2, 1/2, 1/2)": [104, 104, 112, 112, 123, 123, 131, 131, 146, 146, 156, 156, 173, 173, 186, 186, 204, 204, 228, 228, 239, 239, 267, 267, 338, 338, 349, 349, 366, 366, 399, 399, 414, 414, 762, 762, 802, 802, 878, 878, 912, 912]}, "dispersion_cm-1": {"(ζ, 0, 0)": {"ζ = 0": [0, 0, 0, 70, 90, 107, 110, 122, 141, 146, 151, 165, 170, 179, 201, 202, 207, 212, 222, 228, 269, 279, 286, 292, 314, 336, 348, 369, 370, 370, 376, 383, 420, 421, 739, 775, 784, 838, 856, 895, 901, 903], "ζ = 1/2*": [54, 59, 97, 98, 112, 113, 131, 134, 135, 136, 148, 163, 169, 185, 186, 196, 215, 218, 231, 232, 243, 256, 264, 272, 324, 347, 351, 356, 361, 371, 376, 398, 414, 433, 758, 778, 782, 842, 856, 879, 892, 917], "ζ = 1": [23, 83, 98, 101, 104, 105, 114, 120, 130, 140, 155, 168, 172, 173, 173, 179, 198, 210, 224, 242, 244, 249, 254, 260, 314, 340, 347, 358, 375, 379, 395, 420, 431, 433, 745, 747, 818, 823, 860, 873, 898, 946]}, "(0, ζ, 0)": {"ζ = 0": [0, 0, 0, 70, 83, 90, 107, 122, 141, 146, 151, 165, 170, 171, 202, 206, 207, 212, 216, 222, 250, 269, 279, 314, 336, 338, 346, 369, 370, 372, 376, 383, 420, 441, 739, 742, 784, 821, 838, 895, 901, 962], "ζ = 1/2*": [43, 47, 59, 94, 101, 113, 113, 124, 140, 144, 146, 151, 167, 168, 171, 188, 201, 218, 221, 235, 244, 251, 277, 302, 313, 342, 345, 363, 373, 376, 389, 412, 416, 438, 740, 747, 800, 824, 846, 890, 894, 956], "ζ = 1": [23, 83, 98, 101, 104, 105, 114, 120, 130, 140, 155, 168, 172, 173, 173, 179, 198, 210, 224, 242, 244, 249, 254, 260, 314, 340, 347, 358, 375, 379, 395, 420, 431, 433, 745, 747, 818, 823, 860, 873, 898, 946]}, "(0, 0, ζ)": {"ζ = 0": [0, 0, 0, 70, 83, 90, 107, 122, 141, 146, 151, 165, 171, 193, 201, 202, 207, 212, 216, 228, 253, 279, 286, 299, 314, 336, 346, 369, 370, 370, 382, 383, 420, 421, 739, 742, 775, 784, 895, 901, 903, 935], "ζ = 1/4*": [34, 37, 73, 82, 86, 101, 108, 113, 148, 156, 160, 163, 171, 187, 200, 204, 206, 208, 214, 229, 240, 257, 298, 300, 316, 329, 354, 367, 368, 368, 384, 385, 421, 421, 740, 742, 776, 782, 895, 896, 912, 932], "ζ = 1/2": [63, 63, 73, 73, 96, 96, 132, 132, 156, 156, 168, 168, 169, 169, 204, 204, 209, 209, 218, 218, 228, 228, 302, 302, 321, 321, 362, 362, 366, 366, 386, 386, 421, 421, 741, 741, 778, 778, 895, 895, 924, 924]}}, "density_of_states": {"bin_width_cm-1": 50, "percent_of_modes": [1, 7, 16, 15, 13, 5, 6, 12, 6, 0, 0, 0, 0, 0, 2, 5, 3, 6, 4, 0]}, "mean_frequency_cm-1": 345, "mean_frequency_by_element_cm-1": {"K": 156, "Ca": 196, "V": 423, "O": 410}, "debye_temperature_of_the_mean_frequency_K": 662, "widest_gap_cm-1": 298, "branch_groups": [{"branches": 34, "range_cm-1": [0, 441], "kinetic_energy_percent": {"O": 53, "Ca": 18, "K": 18, "V": 12}}, {"branches": 8, "range_cm-1": [739, 962], "kinetic_energy_percent": {"O": 74, "V": 25}}], "zero_point_energy_meV_per_atom": 64.1, "vibrational_free_energy_meV_per_atom": {"50 K": 64, "100 K": 62, "200 K": 51, "298 K": 32, "600 K": -64, "1000 K": -246}, "vibrational_entropy_J_per_K_mol_atoms": {"50 K": 1.6, "100 K": 6.1, "200 K": 15.2, "298 K": 22.4, "600 K": 37.3, "1000 K": 49.4}, "isochoric_heat_capacity_J_per_K_mol_atoms": {"50 K": 3.7, "100 K": 9.8, "200 K": 16.3, "298 K": 19.4, "600 K": 23.0, "1000 K": 24.2}, "isochoric_specific_heat_at_298_K_J_per_g_K": 0.699, "mean_on_site_force_constant_N_per_m": {"K": 65, "Ca": 105, "V": 818, "O": 226}, "rms_displacement_along_one_axis_at_298_K_Å": {"K": 0.117, "Ca": 0.093, "V": 0.076, "O": 0.112}, "rms_displacement_along_one_axis_at_0_K_Å": {"K": 0.058, "Ca": 0.05, "V": 0.039, "O": 0.065}, "rms_displacement_by_axis_at_298_K_Å": {"K": {"a": 0.129, "b": 0.092, "c": 0.126}, "Ca": {"a": 0.101, "b": 0.087, "c": 0.09}, "V": {"a": 0.077, "b": 0.07, "c": 0.082}, "O": {"a": 0.12, "b": 0.103, "c": 0.113}}}, "structure": {"cell": {"a": 5.821, "b": 9.639, "c": 7.544}, "sites": [["K", "4c", 0, 0.3162, 0.25], ["Ca", "4a", 0, 0, 0], ["V", "4c", 0, 0.6605, 0.25], ["O", "8f", 0, 0.2328, 0.5731], ["O", "8g", 0.2442, 0.5554, 0.25]], "relaxed_in": "r²SCAN", "starting_structure": "a calculated one from the Open Quantum Materials Database"}, "ground_state": {"method": "r²SCAN", "program": "dft", "energy_above_hull_meV_per_atom": 0, "magnetic_order": "none"}, "notes_on_the_results": {"notes": ["The zone's boundary is listed only where a wave doubles the cell. The softest mode there has 41% of its kinetic energy on K, 41% on O and 14% on Ca."]}, "run_times": {"this_property": ["r²SCAN single point, 17 runs (14 atoms, 4×4×4 k-mesh): 11 to 40 s each on 4 vCPUs, summing to 5.0 min.", "r²SCAN single point, 47 runs (28 atoms, 32 k-points): 8 to 45 s each on 16 vCPUs, summing to 14 min.", "r²SCAN DFPT permittivity and Born charges with their ground state (14 atoms, 48 k-points, further k-points of its own for the field's response): 26 s on 16 vCPUs (Intel Xeon).", "phonopy, phonon spectrum and thermal properties from given force constants (14 atoms): 6 s on 4 vCPUs (Intel Xeon).", "phonopy, phonon density of states from given force constants (14 atoms): 4 s on 4 vCPUs (Intel Xeon).", "phonopy, phonon dispersion from given force constants (14 atoms): 2 s on 4 vCPUs (Intel Xeon).", "Together these used 4.3 vCPU-hours."]}}